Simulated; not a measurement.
{"property": "XPS core-level shifts at a defect", "host": "zinc-blende GaAs", "formula": "GaAs", "space_group": "F-43m", "defect": "As on a site of Ga next to Ga on a site of As", "symbol": "As_Ga–Ga_As(0)", "charge": 0, "series": ["Core-level shifts of the host's atoms around native defects in zinc-blende GaAs"], "method": "Every value is calculated by DFT, and not measured, in the plane-wave PAW program VASP 6.6.1. The cell has 216 sites, on a lattice from r²SCAN in our DFT code, with one mean-value k-point, a cutoff of 410 eV, a finer grid for the density than usual and the PAW files As_GW and Ga_GW. The Ga that gets a hole has Ga_d_GW instead, whose d shell is in the valence, both with the hole and without, but not in the relaxation or the table of atoms. The start is the lowest state of this charge in an earlier search of many sites, shapes and spins, in r²SCAN and HSE06. Its relaxation is in the meta-GGA r²SCAN, as a closed shell. That state's bonds, charges and core levels are used to choose at most three atoms, within 5.5 Å of the defect. On that structure, r²SCAN, the screened hybrid HSE06 and the GGA PBEsol give each one's binding energy as the difference of two total energies (ΔSCF), without and with a whole core hole. Its electron leaves the cell, the valence electrons relax, and the atoms and the other core electrons are held. The hole has no spin, and there is no spin–orbit coupling. Such an energy holds a constant of the PAW file, so only its shift is given, from a reference in the same supercell. Our own code aligns each cell with the perfect one by its far atoms' core levels, and takes out the potential of a charged defect's images, as Kumagai and Oba's point charges (Phys. Rev. B 89, 195205) in the crystal's calculated static permittivity. Bader charges are from critic2, with the smooth valence density summed in the whole density's basins, so they can differ from all-electron ones. The warm-ups start from neutral atoms' density, which in a charged cell draws a harmless warning from VASP's mixer (BRMIX).", "definitions": "A positive shift is to a higher binding energy. It's that between two peaks of one sample, with one Fermi level, in the limit of few defects. A defect that moves the Fermi level also moves all the peaks together, which isn't counted. A charged defect's own potential is counted, with no screening by free carriers or by a nearby defect of the other sign. The initial-state part is from the Kohn–Sham core level in the ground state, and the screening part is the rest, which is negative where the electrons screen the hole better than at the reference. The final state is the one that an SCF with a closed shell reached, and there are no satellites, widths or intensities. Few atoms lie beside a dilute defect, so a shift doesn't show that its peak could be seen. A small v is a vacancy.", "lab_check": "This method missed its lab check, whose mark was a mean miss of 25%. On 36 shifts of a host's atom with one or two known bonds changed, r²SCAN's mean miss was 0.63 eV, or 56% of the measured shifts' mean size (59% in HSE06 and 52% in PBEsol). Of the 34 that were measured at 0.3 eV or more, it gave 33 the right sign and 1 almost no shift, but it gave the smaller shift of Si–H in silicon the wrong sign. All are lines of O, C, Si, Ge or As, so no metal's line was checked, and none was measured at a lone defect in a bulk crystal. They are of the same bond at a surface, at an interface or in a film, where its strain, screening and charge differ. Our shift was too large in 13 of the 14 where our defect was charged (mostly O–H), and too small in 15 of the 22 where it was neutral. On 6 shifts between two forms of a guest, mostly in heavily doped or implanted samples, r²SCAN's mean miss was 2.55 eV (89%), with every sign right. Most of that miss is from two shifts in SiO₂ between forms of opposite charge, which it made about 2.5 times too large.", "known_error": "In our tests in r²SCAN, a cell about twice as large moved 35 shifts at 16 charged defects by a mean 0.02 eV (1.5% of their mean size) and at most 0.08, and 12 shifts at 6 neutral ones by a mean 0.04 eV (6%) and at most 0.15, at a deep defect in silicon. A cutoff of 600 eV with harder PAW files for the light elements moved 20 shifts by a mean 0.01 eV (0.7%). Like atoms' core levels in the perfect cells differ by up to 0.04 eV, and mostly by under 0.01, so a shift of under 0.1 eV means little. Searching 61 defects again, with three times the random moves, found a lower state at 7 of their 183 stable charges (4%).", "notes": ["With one k-point, atoms that should be alike beside a deep defect in silicon can differ in their places and shifts, and the most shifted of them is the one given. This host's narrow gap probably gives it the same error.", "This PAW file for As freezes the shallow 3d shell that holds the hole, which can put its shifts off, above all beside O or F. "], "lines": [{"line": "Ga 2p", "atom": "Ga1", "which": "part of the defect itself, on no site of Ga's own or sharing one", "neighbours_in_r²SCAN": "3 Ga at 2.38 to 2.39 Å and 1 As at 2.49 Å", "Bader_charge_in_r²SCAN_e": 0.08, "against": "the line of Ga in the perfect crystal", "shift_eV": {"r²SCAN": -1.13, "HSE06": -1.17, "PBEsol": -0.97}, "agreement_between_methods": "The three methods agree on the sign. They span 0.20 eV, or 18% of their mean size.", "parts_in_r²SCAN_eV": {"initial_state": -0.87, "screening": -0.26}, "alignment_and_images_included_in_r²SCAN_eV": 0.0, "reference_sites_in_r²SCAN": [{"neighbours": "4 As at 2.45 Å", "Bader_charge_e": 0.67}]}, {"line": "As 3d", "atom": "As2", "which": "part of the defect itself, on no site of As's own or sharing one", "neighbours_in_r²SCAN": "1 Ga at 2.49 Å and 3 As at 2.49 Å", "Bader_charge_in_r²SCAN_e": -0.02, "against": "the line of As in the perfect crystal", "shift_eV": {"r²SCAN": 1.37, "HSE06": 1.43, "PBEsol": 1.21}, "agreement_between_methods": "The three methods agree on the sign. They span 0.22 eV, or 16% of their mean size.", "parts_in_r²SCAN_eV": {"initial_state": 1.54, "screening": -0.17}, "alignment_and_images_included_in_r²SCAN_eV": 0.0, "reference_sites_in_r²SCAN": [{"neighbours": "4 Ga at 2.45 Å", "Bader_charge_e": -0.67}]}, {"line": "As 3d", "atom": "As9", "which": "of the As at and around the defect, the one with the largest negative initial-state shift, which is on or near a site of its own, 3.9 Å from the nearest part of the defect", "neighbours_in_r²SCAN": "4 Ga at 2.44 to 2.49 Å", "Bader_charge_in_r²SCAN_e": -0.67, "against": "the line of As in the perfect crystal", "shift_eV": {"r²SCAN": -0.18, "HSE06": -0.18, "PBEsol": -0.15}, "agreement_between_methods": "The three methods agree on the sign. They span 0.03 eV, or 18% of their mean size.", "parts_in_r²SCAN_eV": {"initial_state": -0.16, "screening": -0.02}, "alignment_and_images_included_in_r²SCAN_eV": 0.0, "reference_sites_in_r²SCAN": [{"neighbours": "4 Ga at 2.45 Å", "Bader_charge_e": -0.67}]}], "structure_in_r²SCAN": {"shape": "One Ga lies on a 4-fold site of As, with 3 Ga at 2.38 to 2.39 Å and 1 As at 2.49 Å. One As lies on a 4-fold site of Ga, with 1 Ga at 2.49 Å and 3 As at 2.49 Å. Those two atoms are 2.49 Å apart.", "largest_force_eV_per_Å": 0.02, "triplet_above_the_closed_shell_at_this_structure_and_k_point_eV": 1.08, "primitive_cell_Å": ["2.8340 -2.8341 0.0000", "-2.8340 0.0000 -2.8340", "2.8340 2.8341 0.0000"], "supercell_matrix": [[3, 6, 3], [3, 0, 3], [3, 0, -3]], "nearest_image_Å": 17}, "run_times": ["r²SCAN relaxation in VASP, with core levels and a triplet's single point (216 atoms): 1,650 s on 16 vCPUs (AMD EPYC).", "r²SCAN relaxation of the perfect cell in VASP, with core levels (216 atoms): 655 s on 16 vCPUs (AMD EPYC).", "r²SCAN single point in VASP, and its Bader charges in critic2, 2 runs (216 atoms): 747 to 976 s each on 16 vCPUs (AMD EPYC).", "r²SCAN single points without a core hole and with each, in VASP, from a semilocal warm-up, 4 runs (216 atoms): 730 to 1,392 s each on 16 vCPUs (AMD EPYC, Intel Xeon).", "HSE06 single point without a core hole, in VASP, from a semilocal warm-up, 4 runs (216 atoms): 1,531 to 3,054 s each on 16 vCPUs (AMD EPYC, Intel Xeon).", "HSE06 single point with a core hole, in VASP, from a semilocal warm-up, 5 runs (216 atoms): 1,613 to 3,299 s each on 16 vCPUs (AMD EPYC, Intel Xeon).", "PBEsol single points without a core hole and with each, in VASP, from a semilocal warm-up, 4 runs (216 atoms): 554 to 654 s each on 16 vCPUs (AMD EPYC, Intel Xeon).", "PBEsol single point without a core hole, in VASP, from a semilocal warm-up (216 atoms): 140 s on 16 vCPUs (Intel Xeon)."]}